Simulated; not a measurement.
{"formula": "Zn2SiO4", "space_group": "I-42d", "property": "self-trapping of a carrier as a small polaron", "of": {"carrier": "electron"}, "method": {"name": "r²SCAN supercell at one k-point, searched from several distortions in PBEsol, with the carrier's self-interaction avoided by taking its energy from an orbital of the distorted, neutral cell and its forces from a run with a twentieth of it", "program": "VASP 6.6.1, with our DFT code for the permittivities", "known_error": "In 34 cases in oxides and halides, of which only three were free holes, it agreed with measurement on whether a carrier traps itself."}, "notes": ["A starting distortion around a single atom was calculated for Zn, and for no other element.", "The remaining notes are on the crystal's structure and ground state.", "The measured crystal that matches it was made under high pressure, and may be only metastable at normal pressure.", "A real form can lie above another if it is made at high pressure or temperature. DFT can also misrank two forms, as r²SCAN puts rutile above anatase, and hcp Co above bcc.", "The gap in r²SCAN is typically 20 to 30% too narrow, by our tests."], "caution": "The crystal's structure or ground state is in some doubt; see the notes after the results.", "structure": {"cell": {"a": 7.013, "c": 6.441}, "sites": [["Zn", "8d", 0.3438, 0.25, 0.125], ["Si", "4a", 0, 0, 0], ["O", "16e", 0.0151, 0.693, 0.3921]], "relaxed_in": "r²SCAN", "starting_structure": "a measured one from the Crystallography Open Database"}, "values": {"trapping_energy_eV": 0.0}, "ground_state": {"method": "r²SCAN", "program": "our DFT code", "energy_above_hull_meV_per_atom": 16, "magnetic_order": "none"}, "notes_on_the_results": {"notes": ["The supercell has 56 atoms, and its images lie 9.5 Å apart. In that cell, at one mean-value k-point, away from Γ, VASP relaxed two starting distortions with PBEsol, in which none bound the electron, and then the likeliest of them with r²SCAN. In r²SCAN, at that k-point, the undistorted cell's lowest empty orbital is 54% on O, 41% on Zn and 6% on Si, counting only what lies within spheres about the atoms, which would miss much of it if it is s-like.", "No self-trapped electron was found. From the likeliest starting structure it spread too far to count as localised in both functionals, even when the forces that it exerts on the atoms were artificially increased. So the trapping energy is given as 0. A large polaron, wider than the cell, isn't ruled out.", "The remaining notes are on the crystal's structure and ground state.", "The crystal lies 16 meV per atom above another structure of this formula, a measured one (COD 9007627) in space group R-3."]}, "run_times": {"this_property": ["Our DFT code, r²SCAN single point (14 atoms, 4×4×4 k-mesh): 8 s on 4 vCPUs (AMD EPYC).", "Our DFT code, r²SCAN DFPT Γ-point phonons, permittivity and Born charges with their ground state (14 atoms, 4×4×4 k-mesh, further k-points of its own for the field's response): 22 s on 16 vCPUs (AMD EPYC)."]}}